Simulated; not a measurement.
{"formula": "Ag2CuPO4", "space_group": "P1", "property": "large polarons", "method": {"name": "r²SCAN, by Fröhlich's model and Feynman's solution of it, from the band masses, the Born charges and the vibrations at Γ", "program": "dft", "known_error": "In our tests on six simple semiconductors and halides, the electrons' coupling lay within 20% of the value that follows from measurements in five (listed by Devreese, arXiv:cond-mat/0004497) and was half of it in CuCl (whose measured phonon we took from memory), and holes, edges of d or f bands and compounds of Pb, Bi or Po weren't tested."}, "notes": ["Masses are in electron masses, at the polar phonons' energy from each band edge, and α is the Fröhlich coupling. The model leaves out short-range forces, which can trap a carrier whatever its α.", "Here k is in the reciprocal vectors of the cell that is given.", "The remaining notes are on the crystal's structure and ground state.", "r²SCAN binds monovalent Cu in oxides too weakly against divalent Cu and the metal, by about 0.1 eV for each Cu atom in our test against measurement. So it makes Cu₂O unstable against CuO and Cu, though the real one is stable.", "r²SCAN puts Cu's and Ag's filled d levels too high, so such a compound's gap is typically 0.8 to 1.5 eV too narrow, and can close."], "caution": "Some of these results are doubtful; see the notes after them.", "structure": {"cell": {"a": 4.943, "b": 4.941, "c": 5.217, "alpha": 63.92, "beta": 63.77, "gamma": 84.57}, "sites": [["Ag", "1a", 0, 0, 0], ["Ag", "1a", 0.2493, 0.817, 0.4754], ["Cu", "1a", 0.3914, 0.6081, 0.032], ["P", "1a", 0.6972, 0.2441, 0.5153], ["O", "1a", 0.0062, 0.4254, 0.3734], ["O", "1a", 0.4409, 0.3694, 0.7192], ["O", "1a", 0.6313, 0.2416, 0.2531], ["O", "1a", 0.7284, 0.9109, 0.7309]], "relaxed_in": "r²SCAN", "starting_structure": "a calculated one from the Alexandria database"}, "values": {"electron_frohlich_coupling": 2.54, "electron_polaron_binding_meV": 88, "electron_polaron_mass_m_e": 1.7, "hole_frohlich_coupling": 4.25, "hole_polaron_binding_meV": 152, "hole_polaron_mass_m_e": 9.2, "mean_longitudinal_polar_phonon_meV": 34}, "ground_state": {"method": "r²SCAN", "program": "dft", "energy_above_hull_meV_per_atom": 67, "magnetic_order": "none"}, "notes_on_the_results": {"notes": ["ε∞ is 4.82 and ε₀ is 10.5, and 1/ε∞ − 1/ε₀, as a mean over directions, is 0.113. The longitudinal polar modes that screen most lie between 12 and 130 meV. One mean stands for them only roughly.", "Electrons, at Γ: the conductivity mass is 0.94, and α uses ⟨√m⟩² = 1.1. Summed over the polar modes, α is 2.54, and with a mean phonon of 33 meV the length √(ħ/2mω) is 10.4 Å. The polaron is bound by 87.8 meV, and its mass is 1.7. With the band's anisotropy, the coupling is taken to add to the polaron's mass as α = 2.97 would in a round band. By direction and band, the masses run from about 0.49 to 2.4 or more, so one mass stands for them only roughly.", "Holes, at a point near k = (−0.32, 0.5, 0.13): the conductivity mass is 2.8, and α uses ⟨√m⟩² = 3.0. Summed over the polar modes, α is 4.25, and with a mean phonon of 34 meV the length √(ħ/2mω) is 6.1 Å. The polaron is bound by 152 meV, and its mass is 9.2. By direction and band, the masses run from about 1.7 to 5.3 or more, so one mass stands for them only roughly.", "With so narrow a calculated gap, ε∞ and a light band's mass can be far off, and the polarons' values with them."]}, "run_times": {"this_property": ["r²SCAN DFPT Γ-point phonons, permittivity and Born charges with their ground state (8 atoms, 240 k-points, further k-points of its own for the field's response): 2.2 min on 16 vCPUs (AMD EPYC).", "r²SCAN single point with band energies, 2 runs (8 atoms, 240 k-points): 12 s (bands at 189 k-points) and 14 s (bands at 393 k-points) on 16 vCPUs (AMD EPYC).", "r²SCAN single point with band energies (8 atoms, 240 k-points, bands at 1 k-point): 20 s on 4 vCPUs (AMD EPYC).", "Together these used 44 vCPU-minutes."]}}